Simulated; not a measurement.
{"material": "amorphous SiO₂/largely crystalline HfO₂ with an oxide layer of 75% Eu and 25% Ga", "family": "dipole layers between amorphous silica and largely crystalline hafnia", "design": {"dopant": "Ga", "codopant": "Eu", "share": 75}, "added_cations_1e14_per_cm2": {"Eu": 5.44, "Ga": 1.81}, "method": "Learned potentials made this structure. NEP89 quenched the two films, and PET-MAD relaxed them, and then, with every mass set to 25 u, melted the middle of the stack at 5000 K, held it at 3200 K for 4.5 ps, cooled it to 1400 K in 9 ps and then to 100 K, and relaxed it. r²SCAN in VASP at 420 eV (PAW, Γ point, dipole correction) then relaxed it for up to 12 steps, towards 0.12 eV/Å. Atoms tagged 0 stayed where the potentials put them, and those tagged 2 moved as one body. A threshold shift is the vacuum step of a blank, which is the same stack with a layer of HfO₂, less this stack's. The learned potential is poor for open 4f shells, so it melted Y in place of Eu, and only the DFT relaxation tells the two apart. There Eu is trivalent, with its 4f electrons held in the core, so their levels are left out of the gap. Our DFT code has no PAW file of Eu, Gd or Yb with 4f in the core, so VASP calculated these cells. The undoped ones are our DFT code's.", "check_against_measurements": "This method missed its check: for six elements, differences between mean shifts were 0.32 V off, where 0.25 was allowed and predicting no change gives 0.44. That supports a large change's direction, and not its size. The other quantities are unchecked. No measured shift was compared for Eu. No measured shift was compared for Ga.", "limits": "There is no silicon channel, gate metal or fixed charge, and the layer was put at the interface by hand. The potentials have no explicit long-range electrostatics. PET-MAD's energies favour large dipoles more than r²SCAN's do, so it probably exaggerates differences between layers. The slab's free faces can set its gap. The melt's height is fixed by an assumed volume for each oxide, which the added thickness mostly repeats.", "note": "This is one small glass. Its step scatters from glass to glass by 0.6 to 1.2 V, depending on the layer, so only the mean of many is a prediction. A state's shares are of its weight inside VASP's PAW spheres, and another division would give other shares.", "zero_of_the_shifts": "The blank only adds HfO₂ to HfO₂, which should shift nothing, yet its vacuum step lies 0.26 ± 0.05 V from that of the stack with no layer, for an unknown cause. So the zero of these shifts is unsure by about that much, and those from the blank were mostly more negative than the measured ones.", "threshold_shift_of_all_cells_V": {"mean": -0.338, "standard_error": 0.074, "cells": 128, "mean_from_the_stack_with_no_layer": -0.073}, "r2SCAN": {"vacuum_step_hafnia_less_silica_eV": 0.546, "slab_gap_eV": 3.328, "highest_filled_state_shares": {"O": 0.95, "Si": 0.0, "Hf": 0.05, "Eu": 0.0, "Ga": 0.0}, "lowest_empty_state_shares": {"O": 0.44, "Si": 0.12, "Hf": 0.03, "Eu": 0.12, "Ga": 0.29}, "threshold_shift_V": -2.337, "largest_force_left_eV_per_angstrom": 0.409, "dopants": {"Eu": {"effective_coordination_number": 5.17, "oxygen_bond_angstrom": 2.268, "share_of_its_oxygens_on_Si": 0.38, "share_of_its_oxygens_on_Hf": 0.62}, "Ga": {"effective_coordination_number": 3.45, "oxygen_bond_angstrom": 1.833, "share_of_its_oxygens_on_Si": 0.33, "share_of_its_oxygens_on_Hf": 0.33}}, "Si_O_Si_bridges": 41, "oxygens_on_one_Si": 13, "O_O_bonds": 0}, "structure_from_the_learned_potentials": {"cell_angstrom": [10.5, 10.5, 29.0], "elements": "O O Si O Si O Si O O O O Si O Si O O Si O O O O O O Si O O O O Si O O O Si Si Si O O Si O O Si O Si O O Si Si O O Si O Si Si O Si Si O O O O O O O O O O O Si O O Si Si Hf O O Hf O Hf Hf O O O O O O Hf O Hf O O O O O Hf Hf O Hf Hf O O Hf Hf O O Hf Hf Hf O O Hf O Hf O O O O O O Hf Hf O O O Hf O Hf O O O O O O O O O O O O Hf O O O Hf Hf O O O Eu Eu Eu Eu O O O Eu Ga O Ga O O O O Eu O", "tags": "11100011000100101010111111001111011110100100110001010000101110011011010122222211221222221121222212211121121121211122221212121121112111112112112111111111111111111111", "positions_angstrom": [[9.809, 3.146, 11.823], [3.233, 5.172, 10.092], [0.481, 6.093, 10.665], [10.055, 2.446, 8.948], [4.059, 4.326, 5.998], [10.076, 6.903, 7.789], [3.086, 5.478, 11.716], [6.78, 10.103, 11.16], [9.13, 8.247, 5.911], [6.52, 6.773, 7.752], [8.006, 0.011, 5.843], [5.286, 9.84, 10.717], [5.602, 4.932, 5.932], [1.937, 6.441, 5.69], [1.142, 7.271, 9.739], [5.473, 0.71, 6.58], [5.568, 6.893, 11.165], [7.048, 4.171, 7.984], [6.518, 7.36, 12.34], [9.766, 10.467, 7.696], [9.03, 0.262, 10.126], [5.471, 8.191, 9.955], [4.74, 0.452, 9.691], [3.26, 1.184, 9.48], [5.228, 3.556, 9.53], [9.574, 6.44, 11.31], [3.003, 5.303, 5.152], [2.064, 6.485, 7.315], [2.671, 10.255, 12.062], [10.02, 3.684, 14.483], [2.915, 2.742, 9.73], [4.098, 6.767, 11.73], [3.913, 1.186, 6.424], [8.297, 9.514, 10.873], [6.668, 4.278, 9.553], [6.266, 2.342, 15.301], [1.525, 5.893, 11.887], [9.46, 9.825, 6.206], [6.31, 5.751, 10.258], [7.665, 1.368, 8.037], [1.809, 9.397, 5.947], [8.029, 8.187, 9.838], [6.841, 5.403, 6.929], [6.835, 9.361, 7.956], [1.6, 9.186, 12.509], [9.648, 3.487, 10.227], [6.793, 7.977, 8.811], [0.389, 10.054, 5.422], [3.007, 0.001, 5.714], [7.393, 1.275, 14.912], [3.948, 2.685, 5.705], [3.703, 4.014, 9.088], [1.074, 7.456, 8.15], [0.328, 6.162, 5.385], [9.141, 1.09, 8.712], [9.542, 6.713, 6.263], [3.456, 4.555, 12.95], [3.537, 4.511, 7.478], [6.456, 1.342, 18.171], [8.201, 1.984, 13.607], [8.003, 3.712, 10.24], [3.166, 1.264, 7.87], [1.465, 8.93, 7.51], [0.145, 4.714, 9.846], [4.22, 9.631, 11.896], [2.218, 7.992, 5.185], [2.818, 0.866, 13.258], [8.994, 3.394, 13.26], [8.254, 5.712, 6.149], [2.345, 0.39, 10.567], [6.946, 0.243, 7.086], [2.538, 0.988, 14.882], [9.849, 8.869, 23.411], [2.846, 2.372, 21.842], [8.095, 4.776, 23.838], [8.098, 0.962, 22.323], [9.844, 2.374, 21.839], [4.597, 0.962, 22.326], [4.629, 5.221, 18.402], [6.341, 6.508, 18.315], [2.846, 7.62, 21.826], [1.098, 10.014, 23.843], [2.637, 9.208, 17.908], [8.101, 10.018, 23.844], [9.848, 5.093, 22.023], [6.348, 8.871, 23.415], [6.346, 10.347, 22.033], [1.099, 6.208, 22.306], [8.147, 5.378, 16.428], [1.087, 3.716, 20.002], [4.594, 10.018, 23.848], [1.128, 8.997, 20.012], [9.853, 7.62, 21.823], [2.848, 3.625, 23.424], [6.347, 3.629, 23.419], [8.095, 2.332, 23.795], [2.898, 2.629, 19.744], [9.846, 3.626, 23.421], [9.849, 10.347, 22.027], [9.274, 7.433, 14.332], [8.373, 6.795, 12.746], [1.141, 5.118, 18.517], [4.599, 2.33, 23.799], [8.089, 3.765, 19.918], [6.368, 8.002, 19.628], [1.098, 0.961, 22.321], [9.846, 2.628, 19.747], [1.164, 6.459, 20.114], [1.097, 7.572, 23.781], [9.843, 7.923, 19.672], [1.098, 4.77, 23.839], [8.079, 5.256, 18.482], [9.896, 9.345, 18.102], [1.069, 0.336, 15.264], [6.348, 5.094, 22.018], [8.1, 7.578, 23.777], [6.343, 2.373, 21.839], [2.849, 5.09, 22.025], [2.874, 7.858, 19.705], [8.098, 6.211, 22.304], [8.191, 6.528, 20.132], [4.599, 4.774, 23.84], [8.188, 1.204, 20.086], [2.847, 8.869, 23.414], [1.052, 1.194, 20.245], [8.105, 0.04, 18.314], [1.093, 2.327, 23.796], [4.69, 3.773, 19.882], [8.121, 9.062, 19.86], [10.081, 1.369, 18.138], [6.349, 7.623, 21.825], [8.532, 1.006, 16.064], [4.524, 5.064, 16.253], [6.384, 4.032, 17.99], [1.284, 7.722, 15.478], [2.872, 4.089, 18.281], [4.601, 7.577, 23.777], [6.66, 10.325, 14.542], [6.367, 2.62, 19.683], [2.847, 10.345, 22.03], [1.145, 4.836, 16.396], [4.586, 1.275, 20.148], [4.598, 6.209, 22.304], [1.088, 10.466, 18.615], [9.94, 6.545, 18.126], [8.039, 4.772, 13.251], [9.883, 3.957, 18.104], [0.201, 9.12, 14.073], [6.453, 4.361, 15.699], [10.06, 6.178, 15.902], [0.047, 2.447, 16.192], [2.278, 2.511, 15.342], [8.971, 8.956, 12.209], [2.639, 1.321, 18.225], [4.584, 0.098, 18.22], [2.781, 7.956, 16.509], [2.868, 6.658, 17.964], [5.106, 9.651, 15.077], [4.446, 6.451, 20.124], [3.832, 0.352, 15.669], [4.382, 8.117, 15.588], [4.569, 8.988, 19.756], [2.844, 4.536, 15.068], [6.506, 9.308, 17.956]]}, "structure_after_r2SCAN": {"cell_angstrom": [10.5, 10.5, 29.0], "elements": "O O Si O Si O Si O O O O Si O Si O O Si O O O O O O Si O O O O Si O O O Si Si Si O O Si O O Si O Si O O Si Si O O Si O Si Si O Si Si O O O O O O O O O O O Si O O Si Si Hf O O Hf O Hf Hf O O O O O O Hf O Hf O O O O O Hf Hf O Hf Hf O O Hf Hf O O Hf Hf Hf O O Hf O Hf O O O O O O Hf Hf O O O Hf O Hf O O O O O O O O O O O O Hf O O O Hf Hf O O O Eu Eu Eu Eu O O O Eu Ga O Ga O O O O Eu O", "tags": "11100011000100101010111111001111011110100100110001010000101110011011010122222211221222221121222212211121121121211122221212121121112111112112112111111111111111111111", "positions_angstrom": [[10.068, 3.24, 11.651], [3.282, 5.251, 9.953], [0.531, 6.107, 10.63], [10.055, 2.446, 8.948], [4.059, 4.326, 5.998], [10.076, 6.903, 7.789], [3.162, 5.446, 11.583], [6.767, 10.1, 11.074], [9.13, 8.247, 5.911], [6.52, 6.773, 7.752], [8.006, 0.011, 5.843], [5.269, 9.811, 10.662], [5.602, 4.932, 5.932], [1.937, 6.441, 5.69], [1.174, 7.326, 9.738], [5.473, 0.71, 6.58], [5.608, 6.886, 11.18], [7.048, 4.171, 7.984], [6.567, 7.353, 12.344], [9.766, 10.467, 7.696], [9.036, 0.272, 10.113], [5.487, 8.174, 9.932], [4.739, 0.46, 9.671], [3.26, 1.196, 9.483], [5.258, 3.54, 9.535], [9.645, 6.431, 11.311], [3.003, 5.303, 5.152], [2.064, 6.485, 7.315], [2.658, 10.217, 12.034], [10.329, 3.613, 14.28], [2.936, 2.762, 9.729], [4.12, 6.77, 11.697], [3.913, 1.186, 6.424], [8.288, 9.516, 10.815], [6.696, 4.275, 9.566], [6.896, 1.853, 15.342], [1.599, 5.807, 11.813], [9.46, 9.825, 6.206], [6.324, 5.745, 10.255], [7.665, 1.368, 8.037], [1.809, 9.397, 5.947], [8.056, 8.181, 9.792], [6.841, 5.403, 6.929], [6.835, 9.361, 7.956], [1.481, 9.325, 12.566], [9.719, 3.573, 10.115], [6.793, 7.977, 8.811], [0.389, 10.054, 5.422], [3.007, 0.001, 5.714], [7.943, 0.986, 14.49], [3.948, 2.685, 5.705], [3.743, 4.009, 9.066], [1.074, 7.456, 8.15], [0.328, 6.162, 5.385], [9.141, 1.09, 8.712], [9.542, 6.713, 6.263], [3.691, 4.41, 12.638], [3.537, 4.511, 7.478], [7.37, 1.188, 17.852], [8.379, 2.074, 13.261], [8.069, 3.754, 10.222], [3.166, 1.264, 7.87], [1.465, 8.93, 7.51], [0.174, 4.813, 9.682], [4.19, 9.516, 11.805], [2.218, 7.992, 5.185], [3.054, 0.818, 13.169], [9.272, 3.446, 13.069], [8.254, 5.712, 6.149], [2.347, 0.386, 10.545], [6.946, 0.243, 7.086], [3.176, 0.883, 14.811], [10.641, 8.788, 22.973], [3.638, 2.291, 21.404], [8.886, 4.695, 23.4], [8.89, 0.881, 21.884], [10.636, 2.293, 21.401], [5.388, 0.881, 21.888], [5.432, 5.099, 18.044], [7.122, 6.367, 17.974], [3.638, 7.539, 21.388], [1.889, 9.933, 23.405], [3.425, 9.12, 17.49], [8.892, 9.937, 23.405], [10.64, 5.012, 21.585], [7.14, 8.79, 22.977], [7.138, 10.266, 21.595], [1.891, 6.127, 21.868], [8.823, 5.191, 16.159], [1.873, 3.621, 19.574], [5.386, 9.936, 23.41], [1.902, 8.92, 19.502], [10.644, 7.539, 21.385], [3.64, 3.544, 22.986], [7.139, 3.548, 22.981], [8.887, 2.251, 23.357], [3.67, 2.534, 19.31], [10.638, 3.545, 22.983], [10.641, 10.266, 21.589], [9.454, 7.516, 14.316], [8.512, 6.988, 12.743], [1.906, 5.039, 18.132], [5.391, 2.249, 23.361], [8.882, 3.64, 19.559], [7.144, 7.881, 19.236], [1.89, 0.88, 21.883], [10.62, 2.5, 19.361], [1.926, 6.389, 19.691], [1.889, 7.491, 23.343], [10.657, 7.792, 19.246], [1.89, 4.689, 23.401], [8.838, 5.126, 18.157], [10.644, 9.191, 17.634], [1.838, 0.256, 15.556], [7.139, 5.012, 21.58], [8.892, 7.497, 23.339], [7.135, 2.292, 21.4], [3.641, 5.009, 21.587], [3.65, 7.786, 19.274], [8.89, 6.13, 21.866], [8.99, 6.44, 19.73], [5.391, 4.694, 23.401], [8.996, 1.093, 19.763], [3.639, 8.788, 22.975], [1.808, 1.087, 19.764], [8.911, -0.138, 18.079], [1.885, 2.246, 23.358], [5.437, 3.664, 19.496], [8.931, 8.937, 19.527], [10.685, 1.215, 17.725], [7.141, 7.542, 21.387], [9.366, 0.548, 15.193], [5.449, 4.98, 15.92], [7.149, 3.877, 17.69], [1.698, 7.716, 15.265], [3.647, 4.007, 17.835], [5.393, 7.496, 23.339], [7.164, 10.1, 14.001], [7.146, 2.506, 19.307], [3.639, 10.264, 21.592], [1.837, 4.7, 16.02], [5.374, 1.186, 19.698], [5.39, 6.128, 21.866], [1.852, 10.388, 18.088], [10.693, 6.384, 17.722], [8.315, 4.814, 13.186], [10.655, 3.829, 17.744], [0.282, 9.345, 14.431], [7.259, 4.0, 15.344], [10.662, 5.968, 15.402], [0.806, 2.487, 15.924], [3.02, 2.444, 15.127], [8.954, 8.935, 12.122], [3.401, 1.247, 17.788], [5.424, 0.0, 17.727], [3.306, 7.862, 16.116], [3.558, 6.546, 17.528], [5.608, 9.382, 14.497], [5.199, 6.364, 19.693], [4.557, 0.179, 15.289], [4.773, 7.892, 14.968], [5.357, 8.877, 19.307], [3.651, 4.486, 14.882], [7.345, 9.136, 17.579]]}, "run_times": ["melt and quench of 2 cells with the learned potential PET-MAD, 64 runs (164 atoms): 2,820 to 4,438 s each on 4 vCPUs (AMD EPYC, Intel Xeon).", "r²SCAN relaxation in VASP, 128 runs (164 atoms): 998 to 4,667 s each on 16 vCPUs (AMD EPYC, Intel Xeon).", "HSE06 single point in VASP, 4 runs (164 atoms): 1,735 to 1,908 s each on 16 vCPUs (AMD EPYC, Intel Xeon)."]}